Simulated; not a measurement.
{"case": "Na as an interstitial at the interface of SiO₂ on Si(110), abrupt model", "method": "The results below are calculated by density functional theory, and not measured. Each follows the name of its functional. The learned potential PET-MAD relaxed 246 starting structures. From its lowest, the roomiest holes, forms found in other regions and displacements of the best, r²SCAN in our DFT code (PAW, 500 eV, Gaussian smearing of 0.1 eV) relaxed 42 to 0.02 eV/Å on a shifted 3×3 k-mesh, and gave the listed sites' values on 6×5. The slab has a dipole correction. Its two ends are held, at the distance that PET-MAD's relaxation or else the clean cell gave, unless r²SCAN's stress across it was over 0.3 GPa and so reset that. HSE06, also in our DFT code, ran on the whole cell at r²SCAN's structures. Its value is its difference from r²SCAN on 3×3, added to r²SCAN's. Taking that on 2×2 instead moves the energies and shifts that are given by up to 0.05 eV. For the lower density, only each region's lowest site, and any undistorted rival of a distorted one, were relaxed again by r²SCAN in a wider cell, with spin where they had it and values on 3×3. The meshes leave a change of under about 0.03 eV between the densities unresolved. A site has spin only where a moment is given. Nothing has spin–orbit coupling.", "check_against_measurements": "This method failed its check against measurements: at Si/SiO₂, r²SCAN missed six segregation energies from silicon's interior by 0.46 eV (root mean square), binding all five donors and acceptors 0.4 to 0.5 eV too weakly, and HSE06 did no better. Four energies that involve the oxide's interior put the dopant 2.5 to 4.6 eV too high there, and five potential steps missed measured changes in the band offset, mostly at unknown densities of dopant, by 1.06 eV, against 0.64 eV for guessing no change. No measurement tested the offsets themselves, which site is lowest, or any interface but SiO₂ on Si and on SiC.", "numerical_checks": "In 13 cases at insulators, r²SCAN single points in VASP came within 0.06 eV of our DFT code's for one segregation energy each and any shift, and a finer k-mesh moved those by up to 0.03 eV. A longer search found one lower site for that energy, of N by 0.18 eV, and a form of Se in Si that only a dense sheet can take.", "limits": "This is one ordered interface at 0 K, with one dopant atom in each cell. It has no steps, dislocations, vacancies, clusters or second phases, which can dominate a real sample, and nothing tests whether so much of the dopant would dissolve.", "interface": "Calculated figures here are r²SCAN's, unless another method is named. The slab has 30 Å of Si(110), at r²SCAN's lattice constant (a = 5.444 Å), under 16 Å of SiO₂. The oxide is one small network of SiO₄ tetrahedra, of about 2.2 g/cm³ on average, which stands in for the glass but repeats with the cell. The middle of its widest cage is about 2.9 Å from the nearest atom. No bond dangles, and hydrogen closes both outer faces. The cell has six Si atoms that bond both to O and to the semiconductor, with which they are counted. They lie in one plane, and each has one O neighbour. It is from 176 networks that were annealed by switching bonds under a model of springs. Of the denser ones with this bonding, the learned potential PET-MAD picked and annealed four of low energy, and r²SCAN's energies chose among those. A real interface has many local structures, and this is only one. It was relaxed in r²SCAN with its top free, and its outer atoms at both ends are held from then on. Two dozen coolings of 3 ps with PET-MAD, which began at 700 to 1900 K, all returned to it.", "definitions": "The segregation energy is that of the cell with Na on the lowest site found at the interface, less that with it on the lowest found in one side's interior, both as an interstitial. It is negative where the dopant prefers the interface, which reaches from about 3.6 Å under the boundary to 3.0 Å over it. The boundary is the height at which Si, below, meets SiO₂. The energies in sites count from that lowest site at the interface. Every cell is neutral and has one dopant, so in an interior too the dopants form a sheet. Its carriers can pass to the other side, 1 to 2 nm away, so that reference isn't a bulk crystal's at a set Fermi level. The shift, or potential step, is the rise that the dopant gives to the bands of SiO₂ against those of Si, from the electrostatic potential at each side's deep atoms. Na was also tried in place of O or Si, with DFT only where the potential put that near the lowest. Sites that replace different atoms are compared at the chemical potentials that the crystals Si and SiO₂ set, which is the oxygen-poor limit, with silica or germania in the quartz form.", "warnings": ["Some of these results are doubtful; see the notes after them."], "dopant_density_in_1e14_per_cm2": 1.59, "segregation_energy_eV": {"from the interior of Si": {"r2SCAN": -2.55, "HSE06": -2.46}, "from the interior of SiO₂": {"r2SCAN": null, "HSE06": null}}, "potential_step_eV": {"r2SCAN": -2.26, "HSE06": -2.37}, "lowest_site_at_the_interface": {"relaxed_in": "r2SCAN", "place": "the interface", "sort": "as an interstitial", "height_over_the_boundary_A": 1.9, "neighbours": "5 O at 2.37 to 2.95 Å and 1 Si at 3.08 Å"}, "partition_energy_eV": {"inside SiO₂ less inside Si": {"r2SCAN": null, "HSE06": null}}, "at_a_lower_density_in_r2SCAN": {"dopant_density_in_1e14_per_cm2": 0.8, "segregation_energy_eV": {"from the interior of Si": -2.82, "from the interior of SiO₂": null}, "potential_step_eV": -1.58, "neighbours_at_the_interface": "6 O at 2.38 to 3.05 Å and 3 Si at 3.12 to 3.22 Å"}, "over_all_sorts_of_site_in_r2SCAN": {"lowest_sort": {"at the interface": "in place of O", "inside Si": "as an interstitial"}, "segregation_energy_eV": {"from the interior of Si": -2.59}, "potential_step_eV": -2.35}, "sites": [{"relaxed_in": "r2SCAN", "place": "the interior of Si", "sort": "as an interstitial", "height_over_the_boundary_A": -16.1, "neighbours": "10 Si at 2.50 to 2.79 Å", "counts_as_the_interface": false, "energy_eV": {"r2SCAN": 2.56}}, {"relaxed_in": "r2SCAN", "place": "the interior of Si", "sort": "as an interstitial", "height_over_the_boundary_A": -14.1, "neighbours": "10 Si at 2.50 to 2.80 Å", "counts_as_the_interface": false, "energy_eV": {"r2SCAN": 2.55, "HSE06": 2.46}}, {"relaxed_in": "r2SCAN", "place": "the interface", "sort": "as an interstitial", "height_over_the_boundary_A": -2.5, "neighbours": "10 Si at 2.50 to 2.86 Å", "counts_as_the_interface": true, "energy_eV": {"r2SCAN": 2.72}, "potential_step_eV": {"r2SCAN": -0.72}}, {"relaxed_in": "r2SCAN", "place": "the interface", "sort": "as an interstitial", "height_over_the_boundary_A": 1.9, "neighbours": "5 O at 2.37 to 2.95 Å and 1 Si at 3.08 Å", "counts_as_the_interface": true, "energy_eV": {"r2SCAN": 0.0, "HSE06": 0.0}, "potential_step_eV": {"r2SCAN": -2.26, "HSE06": -2.37}}, {"relaxed_in": "r2SCAN", "place": "the interface", "sort": "as an interstitial", "height_over_the_boundary_A": 2.0, "neighbours": "5 O at 2.25 to 2.64 Å", "counts_as_the_interface": true, "energy_eV": {"r2SCAN": 0.03}, "potential_step_eV": {"r2SCAN": -2.19}}, {"relaxed_in": "r2SCAN", "place": "the interface", "sort": "as an interstitial", "height_over_the_boundary_A": 2.0, "neighbours": "5 O at 2.39 to 2.82 Å", "counts_as_the_interface": true, "energy_eV": {"r2SCAN": 0.01, "HSE06": -0.01}, "potential_step_eV": {"r2SCAN": -2.29, "HSE06": -2.42}}, {"relaxed_in": "r2SCAN", "place": "the interface", "sort": "in place of O", "height_over_the_boundary_A": 2.2, "neighbours": "5 O at 2.49 to 2.86 Å and 1 Si at 3.06 Å", "replaces_atom": 148, "moved_off_that_site_A": 2.2, "counts_as_the_interface": true, "energy_eV": {"r2SCAN": -0.04, "HSE06": -0.04}, "potential_step_eV": {"r2SCAN": -2.35, "HSE06": -2.41}}, {"relaxed_in": "r2SCAN", "place": "the interior of SiO₂", "sort": "as an interstitial", "height_over_the_boundary_A": 8.8, "neighbours": "4 O at 2.43 to 2.79 Å", "counts_as_the_interface": false, "energy_eV": {"r2SCAN": 1.05}, "raises_the_upper_ends_levels_against_the_lowers_by_eV": {"r2SCAN": -2.78}}, {"relaxed_in": "r2SCAN", "place": "the interior of SiO₂", "sort": "as an interstitial", "height_over_the_boundary_A": 9.1, "neighbours": "4 O at 2.47 to 2.78 Å", "counts_as_the_interface": false, "energy_eV": {"r2SCAN": 1.05}, "raises_the_upper_ends_levels_against_the_lowers_by_eV": {"r2SCAN": -2.82}}], "change_in_an_electrons_potential_energy": {"about": "In r²SCAN, with the dopant on that lowest site: the median over the other atoms in slices of 4 Å, against the deep atoms of Si.", "height_over_the_boundary_A": [-30, -27, -23, -18, -13, -9, -5, -2, 2, 6, 10, 14, 16], "eV": [0.01, 0.01, 0.01, -0.01, -0.04, -0.11, -0.26, -0.64, -1.66, -2.27, -2.26, -2.26, -2.26]}, "why_null": ["For r²SCAN's segregation energy from SiO₂, HSE06's segregation energy from SiO₂, r²SCAN's partition energy, HSE06's partition energy and the lower density's energy from SiO₂: inside SiO₂ the dopant trades charge with Si, so that its energy there is largely that of charging the slab, and depends on its depth."], "structures": {"about": "Cartesian positions in Å, both relaxed in r²SCAN. The doped one has the lowest site at the interface, and began with the dopant in a hole of the clean one. Atoms count from 1.", "cell": [[6.668, 0.0, 0.0], [0.0, 9.4299, 0.0], [0.0, 0.0, 60.9829]], "boundary_z": 37.24, "held_atoms": [91, 92, 93, 94, 95, 96, 97, 98, 99, 100, 101, 102, 104, 106, 117, 118, 125, 126, 127, 128, 137, 143, 154, 155, 166], "clean": ["Si 4.571 6.279 36.645", "Si 4.229 8.581 36.469", "Si 6.435 0.035 36.541", "Si 2.240 3.144 36.678", "Si 2.342 5.548 36.614", "Si 6.650 2.376 36.576", "Si 3.304 2.419 34.663", "Si 5.580 3.126 34.613", "Si 3.209 0.052 34.579", "Si 1.186 6.282 34.656", "Si 5.652 5.469 34.716", "Si 0.985 8.660 34.629", "Si 2.216 3.166 32.716", "Si 4.475 6.299 32.797", "Si 4.385 8.659 32.703", "Si 2.254 5.518 32.715", "Si 6.608 0.000 32.681", "Si 0.001 2.353 32.690", "Si 5.564 5.518 30.839", "Si 5.549 3.158 30.787", "Si 1.079 8.649 30.774", "Si 1.122 6.297 30.797", "Si 3.300 0.005 30.772", "Si 3.328 2.365 30.798", "Si 4.448 6.295 28.897", "Si 4.425 8.651 28.858", "Si 6.644 0.012 28.855", "Si 2.217 3.151 28.871", "Si 2.225 5.507 28.873", "Si 6.659 2.371 28.864", "Si 3.327 2.365 26.945", "Si 5.549 3.153 26.941", "Si 3.319 0.007 26.935", "Si 1.109 6.295 26.949", "Si 5.553 5.510 26.962", "Si 1.097 8.653 26.938", "Si 2.216 3.151 25.020", "Si 4.441 6.294 25.031", "Si 4.435 8.651 25.015", "Si 2.218 5.509 25.023", "Si 6.657 0.008 25.014", "Si 6.661 2.366 25.018", "Si 5.551 5.508 23.102", "Si 5.550 3.151 23.094", "Si 1.103 8.651 23.092", "Si 1.106 6.293 23.097", "Si 3.326 0.007 23.091", "Si 3.328 2.364 23.095", "Si 4.440 6.293 21.175", "Si 4.439 8.650 21.168", "Si 6.661 0.006 21.167", "Si 2.217 3.149 21.170", "Si 2.217 5.507 21.172", "Si 6.662 2.364 21.169", "Si 3.329 2.363 19.245", "Si 5.552 3.149 19.244", "Si 3.329 0.005 19.243", "Si 1.107 6.292 19.246", "Si 5.552 5.506 19.248", "Si 1.106 8.649 19.244", "Si 2.219 3.148 17.320", "Si 4.442 6.291 17.322", "Si 4.441 8.648 17.319", "Si 2.219 5.505 17.321", "Si 6.664 0.004 17.319", "Si 6.664 2.362 17.320", "Si 5.553 5.504 15.397", "Si 5.554 3.147 15.395", "Si 1.108 8.648 15.395", "Si 1.108 6.290 15.396", "Si 3.331 0.003 15.394", "Si 3.331 2.361 15.396", "Si 4.443 6.289 13.471", "Si 4.443 8.647 13.470", "Si 6.666 0.003 13.470", "Si 2.220 3.146 13.470", "Si 2.220 5.503 13.471", "Si 6.666 2.360 13.471", "Si 3.333 2.359 11.547", "Si 5.555 3.145 11.547", "Si 3.332 0.002 11.546", "Si 1.109 6.289 11.547", "Si 5.555 5.502 11.547", "Si 1.110 8.646 11.547", "Si 2.221 3.145 9.626", "Si 4.443 6.288 9.626", "Si 4.446 8.644 9.626", "Si 2.223 5.501 9.627", "Si 6.666 0.002 9.626", "Si 0.001 2.357 9.626", "Si 5.557 5.501 7.713", "Si 5.557 3.143 7.713", "Si 1.111 8.644 7.713", "Si 1.111 6.287 7.713", "Si 3.334 0.000 7.713", "Si 3.334 2.357 7.713", "H 4.857 5.996 6.500", "H 6.257 2.648 6.500", "H 0.411 9.139 6.500", "H 1.811 5.792 6.500", "H 4.034 8.935 6.500", "H 2.634 2.852 6.500", "Si 4.274 1.048 41.180", "Si 6.272 7.637 53.025", "Si 4.802 2.743 46.006", "Si 1.332 0.347 51.787", "Si 0.425 6.705 47.900", "Si 3.953 4.402 43.784", "Si 2.494 8.519 49.244", "Si 0.577 8.476 45.537", "Si 4.828 5.593 39.703", "Si 6.190 1.071 43.746", "Si 1.871 2.492 42.396", "Si 2.249 1.293 47.078", "Si 6.578 4.804 42.022", "Si 1.967 6.720 43.481", "Si 3.644 4.397 51.388", "Si 1.376 5.058 53.202", "Si 4.918 6.892 50.216", "Si 0.308 3.654 47.938", "Si 3.022 7.815 40.930", "Si 0.970 3.230 50.886", "Si 4.476 2.793 38.754", "Si 1.809 8.033 38.304", "H 2.606 0.671 52.447", "H 4.770 3.609 51.876", "H 1.354 4.396 54.510", "H 5.333 7.725 54.144", "O 3.150 8.764 37.726", "O 1.012 1.420 43.235", "O 1.479 2.662 47.446", "O 5.158 1.238 42.516", "O 6.112 6.730 49.164", "O 3.151 2.434 37.880", "O 2.795 1.695 41.339", "O 1.851 7.340 48.343", "O 2.905 5.140 52.645", "O 1.627 7.459 44.861", "O 4.143 4.142 39.559", "O 6.168 5.502 40.614", "O 6.495 7.634 46.705", "O 0.851 3.527 41.676", "O 5.483 7.236 51.678", "O 4.911 1.679 39.835", "O 5.569 3.108 47.370", "O 1.568 8.754 50.550", "O 3.301 5.856 43.693", "O 0.481 8.817 37.865", "O 3.603 1.708 46.306", "O 6.211 9.009 44.397", "O 5.806 2.084 44.934", "O 5.246 4.325 42.812", "O 2.604 0.478 48.426", "O 0.521 4.199 52.108", "O 0.326 9.074 52.838", "O 2.570 3.403 50.676", "O 1.343 0.333 46.149", "O 1.835 8.144 39.901", "O 2.863 3.289 43.377", "O 5.754 3.048 37.795", "O 0.614 5.165 47.426", "O 4.194 8.904 40.903", "O 3.713 6.426 40.514", "O 0.188 3.654 49.548", "O 2.327 7.825 42.374", "O 0.743 6.530 53.349", "O 4.311 4.130 45.334", "O 1.723 6.467 37.855", "O 0.627 1.699 51.241", "O 3.970 8.090 49.709", "O 5.160 6.146 38.209", "O 4.092 5.506 50.300", "O 0.724 5.819 42.975"], "doped": ["Si 4.614 6.286 36.572", "Si 4.242 8.575 36.448", "Si 6.448 0.016 36.528", "Si 2.315 3.108 36.565", "Si 2.413 5.521 36.505", "Si 6.717 2.357 36.574", "Si 3.362 2.385 34.596", "Si 5.620 3.113 34.630", "Si 3.222 0.026 34.560", "Si 1.206 6.297 34.628", "Si 5.692 5.451 34.681", "Si 0.994 8.671 34.610", "Si 2.240 3.166 32.690", "Si 4.506 6.287 32.771", "Si 4.412 8.639 32.690", "Si 2.288 5.514 32.699", "Si 6.622 0.001 32.660", "Si 0.035 2.346 32.693", "Si 5.593 5.509 30.818", "Si 5.575 3.152 30.789", "Si 1.104 8.645 30.764", "Si 1.148 6.293 30.786", "Si 3.323 0.000 30.766", "Si 3.356 2.359 30.780", "Si 4.470 6.291 28.885", "Si 4.450 8.645 28.854", "Si 6.666 0.008 28.849", "Si 2.239 3.147 28.861", "Si 2.251 5.501 28.863", "Si 6.686 2.363 28.864", "Si 3.349 2.360 26.938", "Si 5.571 3.149 26.942", "Si 3.340 0.003 26.932", "Si 1.130 6.290 26.943", "Si 5.575 5.505 26.952", "Si 1.119 8.648 26.933", "Si 2.235 3.147 25.017", "Si 4.460 6.290 25.025", "Si 4.455 8.646 25.012", "Si 2.237 5.504 25.018", "Si 6.676 0.004 25.011", "Si 6.681 2.361 25.017", "Si 5.568 5.504 23.097", "Si 5.567 3.147 23.093", "Si 1.120 8.647 23.089", "Si 1.123 6.290 23.094", "Si 3.343 0.003 23.089", "Si 3.345 2.360 23.092", "Si 4.455 6.289 21.172", "Si 4.454 8.646 21.166", "Si 6.676 0.003 21.166", "Si 2.232 3.146 21.168", "Si 2.232 5.503 21.169", "Si 6.677 2.360 21.168", "Si 3.342 2.360 19.243", "Si 5.565 3.146 19.244", "Si 3.341 0.002 19.242", "Si 1.119 6.289 19.245", "Si 5.564 5.503 19.246", "Si 1.119 8.646 19.242", "Si 2.229 3.145 17.319", "Si 4.452 6.288 17.321", "Si 4.451 8.646 17.318", "Si 2.229 5.503 17.319", "Si 6.674 0.002 17.318", "Si 6.674 2.359 17.319", "Si 5.562 5.502 15.395", "Si 5.562 3.145 15.395", "Si 1.116 8.645 15.394", "Si 1.117 6.288 15.395", "Si 3.339 0.001 15.394", "Si 3.339 2.359 15.394", "Si 4.449 6.288 13.471", "Si 4.449 8.645 13.469", "Si 6.672 0.001 13.470", "Si 2.227 3.144 13.470", "Si 2.226 5.502 13.470", "Si 6.672 2.359 13.470", "Si 3.337 2.358 11.547", "Si 5.559 3.144 11.547", "Si 3.336 0.001 11.547", "Si 1.113 6.288 11.547", "Si 5.560 5.501 11.547", "Si 1.114 8.644 11.547", "Si 2.223 3.145 9.626", "Si 4.446 6.288 9.626", "Si 4.448 8.644 9.626", "Si 2.225 5.501 9.626", "Si 6.668 0.001 9.626", "Si 0.002 2.357 9.626", "Si 5.557 5.501 7.713", "Si 5.557 3.143 7.713", "Si 1.111 8.644 7.713", "Si 1.111 6.287 7.713", "Si 3.334 0.000 7.713", "Si 3.334 2.357 7.713", "H 4.857 5.996 6.500", "H 6.257 2.648 6.500", "H 0.411 9.139 6.500", "H 1.811 5.792 6.500", "H 4.034 8.935 6.500", "H 2.634 2.852 6.500", "Si 4.252 1.058 41.154", "Si 6.272 7.637 53.025", "Si 4.788 2.747 46.006", "Si 1.332 0.347 51.787", "Si 0.423 6.704 47.899", "Si 3.925 4.390 43.779", "Si 2.491 8.517 49.244", "Si 0.568 8.474 45.527", "Si 4.783 5.588 39.651", "Si 6.145 1.068 43.739", "Si 1.856 2.484 42.381", "Si 2.238 1.289 47.075", "Si 6.546 4.802 42.015", "Si 1.951 6.733 43.449", "Si 3.644 4.397 51.388", "Si 1.376 5.058 53.202", "Si 4.917 6.893 50.216", "Si 0.299 3.654 47.937", "Si 3.013 7.809 40.899", "Si 0.969 3.231 50.885", "Si 4.538 2.801 38.710", "Si 1.821 7.940 38.259", "H 2.606 0.671 52.447", "H 4.770 3.609 51.876", "H 1.354 4.396 54.510", "H 5.333 7.725 54.144", "O 3.170 8.682 37.752", "O 0.953 1.440 43.199", "O 1.461 2.653 47.442", "O 5.085 1.214 42.536", "O 6.109 6.731 49.161", "O 3.260 2.407 37.813", "O 2.762 1.698 41.312", "O 1.850 7.335 48.344", "O 2.905 5.140 52.645", "O 1.605 7.452 44.839", "O 4.061 4.145 39.513", "O 6.160 5.400 40.549", "O 6.496 7.633 46.702", "O 0.876 3.561 41.632", "O 5.483 7.236 51.678", "O 4.942 1.749 39.882", "O 5.556 3.122 47.367", "O 1.567 8.752 50.551", "O 3.261 5.834 43.672", "O 0.486 8.699 37.829", "O 3.594 1.710 46.313", "O 6.195 9.011 44.398", "O 5.789 2.085 44.934", "O 5.232 4.312 42.814", "O 2.592 0.474 48.424", "O 0.521 4.199 52.108", "O 0.326 9.074 52.838", "O 2.569 3.405 50.674", "O 1.344 0.326 46.136", "O 1.806 8.032 39.880", "O 2.843 3.266 43.378", "O 5.931 3.093 37.922", "O 0.613 5.164 47.427", "O 4.161 8.923 40.843", "O 3.746 6.408 40.575", "O 0.183 3.651 49.548", "O 2.343 7.842 42.365", "O 0.743 6.530 53.349", "O 4.289 4.129 45.329", "O 1.792 6.328 37.901", "O 0.628 1.699 51.241", "O 3.968 8.091 49.709", "O 5.178 6.135 38.199", "O 4.093 5.507 50.300", "O 0.692 5.851 42.925", "Na 1.152 4.393 39.117"]}, "notes_on_the_results": {"warnings": ["The doped cell has a partly filled band. So its step includes the band bending in Si by any carriers that balance the dopant's charge, and isn't a change in the band offset.", "In r²SCAN the segregation energy from Si changes by −0.27 eV at the lower density, so the main value isn't a lone dopant's."]}, "run_times": ["r²SCAN relaxation in our DFT code, 47 runs (173 to 347 atoms): 79 to 1,960 s each on 16 vCPUs (AMD EPYC, Intel Xeon).", "search of the dopant's sites with the learned potential PET-MAD (173 atoms): 1,187 s on 16 vCPUs (AMD EPYC).", "r²SCAN single point in our DFT code, 27 runs (2 to 347 atoms): 4 to 461 s each on 16 vCPUs (AMD EPYC).", "HSE06 single point in our DFT code, 5 runs (173 to 174 atoms): 136 to 209 s each on 32 vCPUs (AMD EPYC).", "HSE06 single point in our DFT code, 7 runs (2 to 174 atoms): 7 to 444 s each on 16 vCPUs (AMD EPYC).", "r²SCAN band edges of a bulk crystal in our DFT code, 2 runs (2 atoms): 4 to 5 s each on 16 vCPUs (AMD EPYC).", "HSE06 band edges of a bulk crystal in our DFT code (2 atoms): 6 s on 16 vCPUs (AMD EPYC)."]}